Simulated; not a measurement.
{"material": "amorphous Sb₂₃Te₄₂S₃₅", "family": "selector and phase-change alloys", "design": {"base": "Te", "second": "S", "second_percent": 35, "third": "Sb", "third_percent": 23, "fourth": null, "fourth_percent": 0}, "nominal_atomic_percent": {"S": 35.0, "Sb": 23.0, "Te": 42.0}, "method": "One cell of this glass, which learned potentials quenched from the melt and DFT then relaxed. One cell's values scatter about the glass's. The melts were cooled under a load, which was chosen to bring six trial glasses near their measured densities. So fast a quench leaves more disorder than a real glass has, and the composition may really crystallise or unmix. VASP then calculated the cells in r²SCAN+rVV10 at one k-point, without spin. A cell counts as relaxed if no force is over 0.15 eV/Å. A learned potential proposes how the ions follow a strain or a field, and directions in which it slides are pinned. That can leave one cell's modulus a fifth too high. The moduli are Voigt's averages, an upper bound. Neighbours are counted within 0.4 Å of the sum of their covalent radii but not across four-membered rings, and their means are over the atoms. The mean bond length averages each kind of bond's median. The formation energy is from the elements' crystals and molecules, whose runs had their own cutoff and k-meshes, with no correction. The electrons' responses are plain r²SCAN's. The spectrum is of independent electrons on a finer mesh, with the empty bands raised by HSE06's shift. Tauc's line is fitted where α is 100,000 to 400,000 per cm. The index is at 1550 nm, from that spectrum alone. The index leaves out the defects' absorption, below the Tauc gap or under 0.25 eV in r²SCAN. A nearly gapless cell's index can be a fifth from the others'.", "check_against_measurements": {"summary": "Against measurements on chalcogenide films and glasses, this method's mean error, and its root-mean-square error in a change, were: density 3% low and 4% (32 cases, and 1 with no value); Young's modulus 14% low and 20% (32 cases); index 7% high and 11% (18 cases); dielectric constant κ 4% high and 24% (8 cases, and 2 with no value); Tauc gap 22% low and 29% (27 cases). Over amorphous materials of all sorts, they were 1% high and 2% for 50 bond lengths, and 1% high and 13% for 53 coordination numbers. Between like materials the Tauc gap did no better than predicting no change. There were too few cases to judge dielectric constant κ. No formation energy or thermal conductivity was compared.", "properties": {"density": {"bar": "met", "least_change_taken_as_resolved": "10%"}, "Young's modulus": {"bar": "missed, with an error in a change of 20%, against a bar of 13% and 44% for predicting no change", "least_change_taken_as_resolved": "22%"}, "refractive index": {"bar": "missed, with an error in a change of 11%, against a bar of 3.5% and 22% for predicting no change", "least_change_taken_as_resolved": "13%"}, "mean bond length": {"bar": "missed, with an error in a change of 2.7% among films, against a bar of 2% and 22% for predicting no change", "least_change_taken_as_resolved": "4%"}, "mean coordination number": {"bar": "missed, with an error in a change of 13% (15% among films), against a bar of 10% and 69% for predicting no change", "least_change_taken_as_resolved": "17%"}}, "failed": {"Tauc gap, between like materials": "an error in a change of 29%, against a bar of 9% and 24% for predicting no change"}}, "atoms_in_the_cell": {"S": 36, "Sb": 24, "Te": 43}, "density_g_per_cm3": 4.875, "youngs_modulus_gpa": 18.56, "mean_coordination": 2.33, "mean_bond_length_angstrom": 2.62, "formation_energy_ev_per_atom": -0.043, "bulk_modulus_gpa": 16.377, "shear_modulus_gpa": 7.078, "failures": [], "structure_from_the_learned_potential": {"cubic_cell_side_angstrom": 14.683, "positions_angstrom": {"S": [[9.226, 0.457, 0.079], [11.195, 3.683, 9.215], [8.139, 11.612, 0.003], [1.238, 6.29, 6.845], [12.699, 14.374, 13.685], [5.112, 13.12, 5.709], [12.068, 6.339, 10.915], [2.707, 12.863, 3.245], [0.692, 11.855, 13.171], [0.146, 9.99, 1.642], [11.274, 13.181, 7.475], [2.737, 9.041, 11.529], [11.818, 3.654, 13.365], [10.295, 7.467, 2.831], [13.991, 2.097, 7.686], [12.327, 4.929, 6.209], [14.215, 8.86, 9.64], [6.24, 13.73, 2.182], [6.631, 7.85, 3.726], [13.808, 8.306, 13.33], [8.455, 6.185, 9.906], [12.03, 0.781, 10.367], [9.353, 1.193, 8.271], [8.271, 4.683, 7.008], [2.441, 1.206, 5.512], [7.62, 5.931, 1.036], [8.829, 3.239, 5.711], [14.244, 3.237, 11.049], [8.73, 13.972, 5.222], [11.903, 11.271, 14.638], [0.091, 3.413, 4.438], [7.706, 12.702, 8.381], [4.526, 5.334, 6.156], [12.115, 11.915, 10.85], [8.275, 10.745, 3.441], [2.445, 3.563, 8.644]], "Sb": [[2.105, 3.435, 11.05], [9.276, 5.702, 12.108], [8.232, 8.473, 1.929], [13.574, 13.865, 11.421], [10.2, 14.004, 9.672], [7.428, 0.127, 7.128], [5.011, 12.003, 3.49], [2.65, 13.402, 5.689], [9.113, 13.244, 13.143], [1.116, 1.397, 3.4], [13.487, 4.35, 8.483], [3.271, 5.924, 8.203], [6.105, 5.628, 2.942], [12.809, 11.433, 8.425], [1.438, 9.676, 14.118], [10.298, 5.667, 8.141], [13.911, 12.648, 0.362], [12.695, 9.113, 0.791], [2.518, 5.897, 4.782], [9.165, 11.858, 6.464], [13.622, 5.124, 12.553], [12.318, 8.749, 11.369], [12.781, 2.476, 5.622], [8.535, 12.831, 2.075]], "Te": [[4.064, 0.44, 0.294], [11.251, 11.121, 4.064], [2.913, 8.698, 4.247], [0.209, 6.166, 1.85], [7.745, 2.396, 14.125], [10.296, 9.365, 8.238], [5.261, 4.507, 10.79], [4.514, 9.28, 8.135], [4.319, 12.545, 9.275], [3.42, 3.018, 2.308], [12.498, 4.332, 2.57], [1.498, 0.829, 14.025], [11.998, 13.77, 3.094], [5.853, 9.44, 11.533], [2.829, 5.39, 13.565], [6.536, 5.283, 13.156], [7.689, 8.3, 8.003], [13.174, 1.985, 1.341], [6.79, 14.046, 11.697], [13.199, 7.961, 5.576], [3.75, 0.43, 8.54], [13.791, 10.746, 5.339], [5.064, 1.952, 4.279], [0.826, 3.688, 0.268], [9.558, 8.436, 13.287], [9.004, 2.587, 11.636], [4.667, 12.996, 13.123], [1.233, 7.429, 10.659], [8.538, 10.236, 11.493], [10.469, 8.218, 5.326], [5.477, 8.807, 14.196], [10.994, 5.256, 0.298], [6.952, 2.568, 9.787], [1.764, 11.445, 9.675], [13.94, 14.209, 4.977], [2.513, 0.679, 11.164], [3.924, 10.812, 0.596], [2.843, 7.046, 1.123], [0.224, 13.384, 8.38], [7.385, 1.878, 2.729], [6.361, 9.996, 6.209], [8.66, 4.314, 3.463], [2.149, 9.881, 6.62]]}}, "structure_relaxed_by_dft": {"cubic_cell_side_angstrom": 14.824, "positions_angstrom": {"S": [[9.441, 0.029, 14.667], [11.334, 4.076, 9.656], [8.345, 11.265, 0.13], [1.4, 6.432, 6.511], [12.696, 14.347, 13.877], [5.15, 13.572, 5.525], [12.271, 6.828, 11.21], [2.931, 13.292, 2.908], [0.746, 12.229, 13.406], [0.708, 10.43, 1.705], [11.486, 13.236, 7.724], [3.017, 8.076, 11.815], [11.993, 3.858, 13.444], [10.493, 7.684, 2.704], [13.917, 2.101, 7.814], [12.125, 4.795, 6.313], [14.618, 9.604, 11.068], [6.532, 13.828, 1.955], [7.223, 7.623, 4.26], [13.741, 7.94, 14.347], [8.388, 6.22, 9.914], [12.221, 0.846, 10.572], [9.719, 1.283, 8.341], [8.3, 4.356, 7.252], [2.523, 1.56, 5.083], [7.366, 6.098, 1.121], [8.971, 3.046, 5.883], [14.316, 3.482, 11.04], [8.903, 14.102, 5.371], [12.298, 11.211, 0.252], [14.555, 3.503, 4.476], [7.852, 12.99, 8.542], [4.766, 5.445, 6.452], [12.197, 12.06, 11.097], [8.281, 10.824, 3.603], [2.178, 3.769, 8.615]], "Sb": [[2.062, 3.654, 11.065], [9.164, 5.55, 12.099], [8.216, 8.512, 2.161], [13.698, 14.0, 11.611], [10.352, 14.253, 9.846], [7.701, 0.285, 7.291], [5.134, 12.317, 3.377], [2.689, 13.88, 5.331], [8.998, 12.802, 13.153], [0.809, 1.652, 3.262], [13.546, 4.413, 8.56], [3.176, 6.021, 8.193], [6.399, 5.553, 3.251], [12.87, 11.406, 8.767], [1.531, 9.989, 14.215], [10.249, 5.682, 8.172], [14.131, 12.886, 0.484], [13.281, 9.36, 1.562], [2.966, 5.895, 4.719], [9.39, 12.028, 6.64], [13.781, 5.394, 12.586], [12.516, 8.966, 12.456], [12.665, 2.421, 5.757], [8.748, 12.728, 2.046]], "Te": [[4.072, 1.468, 14.55], [11.403, 11.399, 4.291], [3.548, 8.684, 4.059], [0.591, 6.622, 2.506], [8.025, 1.998, 14.224], [10.312, 9.391, 8.305], [5.371, 4.498, 10.64], [4.581, 9.535, 7.901], [4.333, 12.872, 9.084], [4.235, 3.352, 1.703], [12.54, 4.344, 2.484], [1.328, 1.496, 13.98], [11.989, 14.523, 2.953], [5.77, 8.825, 11.306], [2.707, 5.366, 14.11], [6.439, 5.033, 13.143], [7.7, 8.496, 8.058], [12.699, 1.773, 1.229], [6.449, 13.959, 12.555], [13.183, 7.927, 5.625], [3.434, 0.533, 8.414], [13.764, 10.737, 5.525], [5.23, 1.86, 3.836], [0.482, 4.371, 0.762], [9.406, 8.139, 13.495], [8.74, 2.108, 11.487], [4.288, 12.37, 11.987], [1.096, 7.66, 10.496], [8.457, 9.87, 11.594], [10.513, 8.118, 5.23], [5.471, 8.632, 14.053], [10.849, 5.132, 0.328], [6.191, 1.821, 10.503], [1.87, 11.525, 9.625], [14.195, 14.407, 4.678], [2.204, 0.863, 11.259], [4.206, 11.04, 14.795], [2.936, 7.435, 1.165], [0.148, 13.372, 8.507], [7.79, 1.577, 2.724], [6.655, 10.336, 6.155], [8.882, 4.057, 3.607], [2.462, 10.121, 6.158]]}}, "run_times": ["melt and quench on a learned NEP in LAMMPS, and an anneal on PET-MAD-S 1.6, 6 runs (97 to 103 atoms): 954 to 1,195 s each on 4 vCPUs (AMD EPYC).", "r²SCAN+rVV10 relaxation in VASP, 6 runs (97 to 103 atoms): 1,442 to 2,822 s each on 16 vCPUs (AMD EPYC, Intel Xeon).", "r²SCAN response to a field in VASP, with no result, 3 runs: 137 to 228 s each on 16 vCPUs (AMD EPYC).", "r²SCAN+rVV10 elastic constants in VASP, 6 runs (97 to 103 atoms): 1,182 to 1,809 s each on 16 vCPUs (AMD EPYC, Intel Xeon).", "HSE06 levels in VASP, 4 runs (97 to 103 atoms): 220 to 325 s each on 16 vCPUs (AMD EPYC).", "r²SCAN optical spectrum in VASP, 4 runs (97 to 103 atoms): 642 to 847 s each on 16 vCPUs (AMD EPYC).", "r²SCAN response to a field in VASP (103 atoms): 3,536 s on 16 vCPUs (AMD EPYC).", "r²SCAN+rVV10 force constants in VASP (103 atoms): 930 s on 16 vCPUs (Intel Xeon)."]}